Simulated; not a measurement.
{"formula": "HgICl2", "space_group": "P-1", "property": "effective masses", "method": {"name": "r²SCAN+rVV10 without spin–orbit coupling or phonons, as the bare bands' conductivity masses, averaged over each edge's carriers at 300 K", "program": "The DFT code and BoltzTraP2 26.3.1", "known_error": "In our tests against HSE06 with spin–orbit coupling, r²SCAN's mean masses were 8% off for the electrons of 12 semiconductors and 13% off for the holes of nine, which were mostly too light."}, "notes": ["A carrier's mass is the harmonic mean over directions.", "The distance to the next band is the least at one k-point, among the states within 0.1 eV of the edge.", "Spin–orbit coupling on its heavy atoms can change the masses markedly.", "Coordinates of k are in the reciprocal axes of the conventional cell."], "caution": "Some of these results are doubtful; see the notes after them.", "values": {"electron_mass_mₑ": 0.11, "electron_masses_by_direction_mₑ": {"along a": 0.036, "along b": 13, "normal to the ab plane": 26}, "electron_density_of_states_mass_mₑ": 2.2, "effective_density_of_conduction_states_at_300_K_per_cm3": 7.9e+19, "conduction_bottom_at": "zone-boundary point k = (0.5, 0, 0.5)", "distance_to_the_next_conduction_band_eV": 1.9, "hole_mass_mₑ": 0.1, "hole_masses_by_direction_mₑ": {"along a": 0.035, "at 20° from [01−1]": 17, "at 10° from [011]": 22}, "hole_density_of_states_mass_mₑ": 2.4, "effective_density_of_valence_states_at_300_K_per_cm3": 9.3e+19, "valence_top_at": "zone-boundary point k = (0.5, −0.5, 0.5)", "distance_to_the_next_valence_band_eV": 1.28}, "structure": {"cell": {"a": 5.471, "b": 5.694, "c": 9.553, "alpha": 105.76, "beta": 88.88, "gamma": 90.01}, "sites": [["Hg", "2i", 0.2505, 0.2491, 0.4875], ["I", "2i", 0.2601, 0.9227, 0.01], ["Cl", "2i", 0.2446, 1.0159, 0.651], ["Cl", "2i", 0.2559, 0.5025, 0.3361]], "relaxed_in": "r²SCAN+rVV10", "starting_structure": "a calculated one from the Alexandria database"}, "ground_state": {"method": "r²SCAN+rVV10", "program": "dft", "energy_above_hull_meV_per_atom": 68, "magnetic_order": "none"}, "notes_on_the_results": {"notes": ["The interpolation failed our checks on a uniform k-mesh of 192 points, so these masses are from one of 528, with any finer points near the band edges.", "A check of the slopes at some points suggests that the interpolation makes the electrons about 8% too heavy.", "A check of the slopes at some points suggests that the interpolation makes the holes about 9% too heavy.", "The remaining notes are on the crystal's structure and ground state.", "The crystal's relaxation moved far from the starting structure.", "In r²SCAN+rVV10, a gap as narrow as this crystal's is often half the real one, or less."]}, "run_times": {"this_property": ["r²SCAN+rVV10 single point with band energies, 12 runs (8 atoms, 90 k-points): from 6 s (bands at 265 k-points) to 29 s (bands at 718 k-points) on 16 vCPUs, summing to 3.1 min.", "BoltzTraP2, band interpolation and Boltzmann transport (8 atoms, 2 bands, 502 irreducible k-points): 6 s on 4 vCPUs (Intel Xeon).", "BoltzTraP2, band interpolation and Boltzmann transport (8 atoms, 2 bands, 1,719 irreducible k-points): 24 s on 32 vCPUs (AMD EPYC).", "Together these used 63 vCPU-minutes."]}}